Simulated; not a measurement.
{"formula": "Ta3Te2Se4", "space_group": "P-6m2", "property": "band gap", "method": {"name": "HSE06, without phonons or spin–orbit coupling", "program": "dft", "known_error": "In our tests HSE06 left no gap in two magnets that are measured to have one of about 1 eV or more."}, "notes": ["The calculation keeps the crystal's symmetry, so it could miss a gap that needs orbitals or charges to order, or atoms to pair.", "Spin–orbit coupling, which is left out, can open a gap in a partly filled 4d or 5d shell.", "An atomic sphere holds only a third to three quarters of a 4d or 5d ion's spin.", "The remaining notes are on the crystal's structure and ground state.", "The magnetic orders were compared without spin–orbit coupling, which is strong on Ta, and can change which is lowest.", "r²SCAN+rVV10 can give a metal moments that are too large, or that the real one lacks, and can choose the wrong order."], "caution": "The crystal's structure or ground state is in some doubt; see the notes after the results.", "values": {"band_gap_eV": 0.0, "sizes_of_the_largest_moments_within_atomic_spheres_μB": {"Ta": 0.45}}, "structure": {"cell": {"a": 3.521, "c": 20.684}, "sites": [["Ta", "1a", 0, 0, 0], ["Ta", "2h", "1/3", "2/3", 0.3305], ["Te", "2h", "1/3", "2/3", 0.091], ["Se", "2g", 0, 0, 0.2509], ["Se", "2g", 0, 0, 0.41]], "relaxed_in": "r²SCAN+rVV10", "starting_structure": "a calculated one from the Alexandria database"}, "ground_state": {"method": "r²SCAN+rVV10", "program": "dft", "energy_above_hull_meV_per_atom": 45, "band_gap_eV": 0.0, "band_gap_with_spin_orbit_eV": 0.0, "magnetic_order": "ferromagnetic", "kind_of_order_is_decided_in_this_method": false}, "notes_on_the_results": {"notes": ["Neither spin has a gap at the Fermi level in HSE06.", "The remaining notes are on the crystal's structure and ground state.", "The crystal lies 45 meV per atom above another structure of this formula, one from our own calculations in space group C2/m.", "The magnetic order is undecided, since the lowest states are too close to rank with confidence.", "Spin–orbit coupling takes the ground state's density of states at the Fermi level from 0.47 to 0.66 per eV per atom. So large a change may come from a sharp peak, and is then unreliable."]}, "run_times": {"this_property": ["HSE06 single point with band energies (9 atoms, 128 k-points, bands at 4 k-points, spin-polarised): 3.8 min on 16 vCPUs (AMD EPYC).", "HSE06 single point with band energies (9 atoms, 128 k-points, bands at 4 k-points, spin-polarised): 1.8 min on 32 vCPUs (AMD EPYC).", "PBEsol+U single point, 2 runs (9 atoms, 16 k-points, spin-polarised): 11 to 15 s each on 4 vCPUs (AMD EPYC).", "PBEsol+U search for the lowest filling of the orbitals (9 atoms, 16 k-points, spin-polarised, light settings): 2.3 min on 4 vCPUs (AMD EPYC).", "PBEsol+U single point, 4 runs (9 atoms, 16 k-points, spin-polarised): 9 s each on 4 vCPUs (AMD EPYC), summing to 36 s.", "Together these used 2.2 vCPU-hours."]}}